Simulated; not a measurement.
{"formula": "PdPtAg4", "space_group": "Pmmm", "property": "optical response and colour of a metal", "method": {"name": "r²SCAN", "program": "dft", "known_error": "In our tests on 21 metals, its reflectance near 633 nm missed the measured one by 4 percentage points in the median, but by 19 to 28 in copper, TiN and AuAl₂, and in an earlier test by 38 in VN."}, "notes": ["The spectrum is that of independent particles, without local fields or spin–orbit coupling. The free electrons' damping isn't calculated, but taken as 0.1 eV. The transitions between bands are smeared by 0.1 eV, and their lifetimes, which would smooth peaks and dips, are left out.", "A reflectance is a flat surface's at normal incidence, and the colour is that of its mirror reflection in daylight. They and ε are means over polarisations. The film is free-standing and has that mean ε, and the sunlight is AM1.5G. The sphere is far smaller than the wavelength, and a value for a range is a mean over photon energy.", "r²SCAN puts the filled d bands of Ag too high, so any transitions from them begin too low, in a true metal by some tenths of an eV.", "The lowest plasmon is taken as the first energy at which ε₁ rises through zero with an ε₂ under 2, or under 5 if that zero is sharp."], "structure": {"cell": {"a": 2.833, "b": 4.079, "c": 8.529}, "sites": [["Pd", "1a", 0, 0, 0], ["Pt", "1h", 0.5, 0.5, 0.5], ["Ag", "2q", 0, 0, 0.3344], ["Ag", "2t", 0.5, 0.5, 0.1645]], "relaxed_in": "r²SCAN", "starting_structure": "a calculated one from the Alexandria database"}, "values": {"unscreened_plasma_energy_of_free_electrons_eV": 6.39, "least_unscreened_plasma_energy_over_polarisations_eV": 5.62, "polarisation_of_plasmon_and_onset": "along a", "lowest_plasmon_eV": null, "interband_onset_eV": null, "reflectance_percent": {"450 nm": 51, "550 nm": 60, "633 nm": 61, "650 nm": 61}, "permittivity_at_633_nm": {"ε1": -7.3, "ε2": 16}, "interband_ε2": {"0.5 eV": 43, "0.75 eV": 30, "1 eV": 18, "1.25 eV": 16, "1.5 eV": 16, "2 eV": 15, "3 eV": 9.0, "5 eV": 4.4}, "plasmonic_quality_−ε1/ε2_at_633_nm": 0.47, "colour_CIELAB": {"L*": 82, "a*": -1, "b*": 8, "C*": 8}, "sunlight_absorbed_by_an_opaque_piece_percent": 33, "daylight_through_a_10_nm_film_percent": 31, "width_of_hyperbolic_range_eV": 0.0, "absorption_of_a_small_sphere_in_water_um2_per_um3": {"400 to 700 nm": 23, "700 to 1350 nm": 5.9}, "mean_interband_ε2_from_800_to_2500_nm": 23}, "ground_state": {"method": "r²SCAN", "program": "dft", "energy_above_hull_meV_per_atom": 35, "magnetic_order": "none"}, "notes_on_the_results": {"notes": ["The free electrons' plasma energy is 6.39 eV (7.1 along a, 5.6 along b and 6.3 along c). The plasmon is given for light polarised along a, where the crystal conducts best. That polarisation's ε₁ first rises through zero at 6.68 eV, but with an ε₂ of 2.9 that is too damped to count as a plasmon. With such a loss a zero counts only if its width is under a fifth of its energy, and this one's width is more than that energy. That polarisation has no plasmon up to 24 eV.", "For light polarised along a, the ε₂ of the transitions between bands is already over 1 at 0.3 eV, the lowest energy that is looked at, so no onset is given.", "At 633 nm, depending on the polarisation, it reflects 57% along a, 66% along b and 61% along c, a contrast of 9 points.", "The absorption of a small sphere of it in water has no strong, clear peak between 0.5 and 5 eV, but rises to 98 μm² per μm³ by 5 eV. The sphere's plasmon needs ε₁ near −3.5 and a small ε₂.", "From 6.43 eV to 6.67 eV, ε₁ is negative for one polarisation and positive for another. But to count as hyperbolic it has to be larger in size than ε₂ in both, and no such range is 0.05 eV wide. Within that stretch it comes nearest at 6.53 eV, where ε is −0.13 + 2.9i along a, 0.05 + 2.8i along b and 0.14 + 2.8i along c."]}, "run_times": {"this_property": ["r²SCAN single point with independent-particle optics (6 atoms, 616 k-points, 308-point k-mesh for the optics, 99 bands, k·p interpolation between the k-points): 2.1 min on 4 vCPUs (AMD EPYC)."]}}